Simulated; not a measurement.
{"what": "The passage of one Sb atom through monolayer 1H-MoS₂ with two neighbouring empty S columns.", "series": ["Metals through monolayer 1H-MoS₂ with two neighbouring empty S columns (the metal changes)", "Sb through openings in monolayer 1H-MoS₂ (the opening changes)"], "method": "Plane-wave PAW DFT in our DFT code, with a smooth cutoff about 450 eV, Gaussian smearing of 0.01 eV, a dipole correction and a search for lower electronic states at each minimum and top. Structures, and every value that names no other method, are from r²SCAN+rVV10 on Γ alone, at its own lattice constant. The values of HSE06+rVV10, rev-vdW-DF2, RPBE are single points at those structures, and not their own minima or saddles. HSE06's rVV10 has our DFT code's own fitted damping. RPBE has no dispersion. Each value under energies includes the change that r²SCAN+rVV10 gave on a Γ-centred 3×3 k-mesh. The periodic cell is neutral, with one guest, and the sheet free-standing, with no substrate, metal film or field. Energies are static, with no zero-point or thermal terms, and with collinear spin and no spin–orbit coupling.", "search": "The learned potential PET-MAD-S 1.6 proposed the structures: it dropped the atom on up to ten spots of each face (or of one, where they're alike) and put it at 16 random places in the sheet, all within 3.0 Å of the defect's middle, and relaxed 10 ways through, of which 1 had its minima relaxed in DFT. The minima and tops given here were then relaxed in r²SCAN+rVV10, with every atom free and the cell fixed, the tops by a climbing elastic band. The atom was also dropped into the widest channel in r²SCAN+rVV10 itself. The path is the lowest over all those hops, which may be joined through copies by symmetry. Hops that looked far lower than the highest weren't climbed. No path was tried on which the atom stays behind in place of one of the sheet's, so a lower route may exist.", "lab_check": "The barriers are unchecked, as we found no measured one for a metal's passage through a known opening. Against related measurements, mostly on supported sheets or bulk crystals, r²SCAN+rVV10 missed two of our marks. Taking a top under the free atom's energy plus 0.3 eV as passable, it gave 4 of 5 reported outcomes (3 of them inferred with DFT's help), but not the only one that was blocked, Au at bilayer silica. For K on graphene it gave a binding 46% (0.46 eV) stronger, and a height just over 7% lower, than those on graphite, against marks of 25% and 7%. It met our marks on 6 bond lengths in graphene's holes (1.2% off on average; 4 are EXAFS fits of N-doped carbon powders) and on adatoms' sites and magnetism (5 of 6 right, but not Co's site).", "known_errors": "The search can miss a lower path or minimum. A second one, with other random starts and twice the effort, moved 5 of 58 random cases' barriers by over 0.1 eV: one down by 0.4 eV (53%), and four up by 8 to 14%. Another learned potential led DFT to a barrier over 0.1 eV lower in 2 of 27 (by 4 to 5%), and to such a deeper minimum in 1 of 28 (by 7% of its binding). Cells about twice as large moved 10 barriers by 0.05 eV on average (1.5% of their mean, but 45% of the smallest), and their binding energies by up to 7%, though the cases that depend most on the k-mesh weren't among them. In 4 cases VASP, on the same structures, differed by up to 0.02 eV in the barrier (at most 8%) and up to 0.13 eV in the binding energy (29% of that one).", "definitions": "A minimum counts if the guest has pulled none of the sheet's atoms from its place and lies within 3.8 Å of the defect's axis, or else only where no other was found. A landing is the lowest such one that an atom dropped from that side relaxed into, which can lie within the sheet, or at which the proposed paths stopped at over 2.1 Å from the middle on that side, if the way from there has the same top. A barrier is the path's top over that landing, so it leaves out the energy to get away again afterwards. The binding energy is the free atom's and the empty sheet's, less that of the deepest minimum that counts, which needn't lie on the path. A height is over the sheet's middle plane, as that lies about the atom. The solid metal is rhombohedral Sb.", "empty_sheet": {"cell": "Mo27S50", "unstrained_lattice_constant_A": 3.172, "faces_are_alike": true, "widest_straight_channel_radius_to_the_nuclei_A": 1.66, "cell_moment_muB": {"r²SCAN+rVV10": 0.0, "HSE06+rVV10": 0.0, "rev-vdW-DF2": 0.0, "RPBE": 0.0}, "highest_filled_and_lowest_empty_level_from_the_upper_vacuum_eV": {"r²SCAN+rVV10": [-6.01, -5.29], "HSE06+rVV10": [-6.29, -5.13]}, "about": "This is the lowest form that was found from starts near the plain cut. One whose atoms have hopped to other sites could be lower.", "largest_move_as_the_opening_relaxed_A": 0.32}, "free_atom_moment_muB": {"r²SCAN+rVV10": 3.0, "HSE06+rVV10": 3.0, "rev-vdW-DF2": 3.0, "RPBE": 3.0}, "outcome": "In r²SCAN+rVV10 the opening holds the atom 3.0 eV more tightly than the perfect sheet does, so getting away costs more than passing.", "energies": {"barrier_from_above_eV": {"r²SCAN+rVV10": 2.66, "HSE06+rVV10": 2.05, "rev-vdW-DF2": 2.8, "RPBE": 3.14}, "binding_energy_eV": {"r²SCAN+rVV10": 3.29, "HSE06+rVV10": 3.84, "rev-vdW-DF2": 3.39, "RPBE": 2.42}, "top_over_the_free_atom_eV": {"r²SCAN+rVV10": -0.63, "HSE06+rVV10": -1.79, "rev-vdW-DF2": -0.59, "RPBE": 0.72}, "deepest_minimum_over_the_solid_metal_eV": {"r²SCAN+rVV10": -0.5}, "top_over_the_solid_metal_eV": {"r²SCAN+rVV10": 2.16}, "deepest_minimum_over_an_adatom_on_the_perfect_sheet_eV": {"r²SCAN+rVV10": -3.01, "HSE06+rVV10": -3.53, "rev-vdW-DF2": -2.9, "RPBE": -2.62}, "top_over_an_adatom_on_the_perfect_sheet_eV": {"r²SCAN+rVV10": -0.36, "HSE06+rVV10": -1.49, "rev-vdW-DF2": -0.1, "RPBE": 0.52}}, "agreement": {"barrier_from_above": "The 4 functionals span 1.09 eV (41% of r²SCAN+rVV10's value), and agree on the sign.", "binding_energy": "The 4 functionals span 1.42 eV (43% of r²SCAN+rVV10's value), and agree on the sign.", "top_over_the_free_atom": "The 4 functionals span 2.51 eV (398% of r²SCAN+rVV10's value), and differ in sign."}, "rates": {"about": "log₁₀ of the passages a second of an atom at the upper landing, by Arrhenius's law with an assumed, and not calculated, attempt frequency of 10¹³ per second. It leaves out getting away on the far side, and the atom's leaving by easier ways.", "at_100_C": {"r²SCAN+rVV10": -22.9, "HSE06+rVV10": -14.7, "rev-vdW-DF2": -24.8, "RPBE": -29.4, "spread_in_decades": 14.7}, "at_400_C": {"r²SCAN+rVV10": -6.9, "HSE06+rVV10": -2.3, "rev-vdW-DF2": -8.0, "RPBE": -10.5, "spread_in_decades": 8.2}}, "landing_from_above": {"height_A": 2.11, "nearest_neighbours_A": {"Mo": [2.71, 2.75, 2.89]}, "guest_hirshfeld_moment_muB": 0.23, "guest_bader_charge_e": 0.15, "largest_move_of_a_sheet_atom_A": 0.29, "cell_moment_muB": {"r²SCAN+rVV10": 1.0, "HSE06+rVV10": 1.0, "rev-vdW-DF2": 1.0, "RPBE": 1.0}, "highest_filled_and_lowest_empty_level_from_the_upper_vacuum_eV": {"r²SCAN+rVV10": [-5.89, -5.53], "HSE06+rVV10": [-6.13, -5.42]}}, "top_of_the_path": {"height_A": -0.0, "nearest_neighbours_A": {"Mo": [2.49, 2.52, 2.54]}, "guest_hirshfeld_moment_muB": 0.02, "guest_bader_charge_e": -0.25, "sheet_bonds_opened": ["Mo–Mo from 2.82 to 4.66 Å", "Mo–Mo from 2.81 to 3.45 Å"], "sheet_bonds_made": ["Mo–S from 3.94 to 2.49 Å", "Mo–S from 3.94 to 2.49 Å"], "largest_move_of_a_sheet_atom_A": 1.52, "cell_moment_muB": {"r²SCAN+rVV10": 1.0, "HSE06+rVV10": 1.0, "rev-vdW-DF2": 1.0, "RPBE": 1.0}, "highest_filled_and_lowest_empty_level_from_the_upper_vacuum_eV": {"r²SCAN+rVV10": [-5.46, -5.11], "HSE06+rVV10": [-5.88, -4.93]}, "energy_of_bending_the_sheet_alone_eV": 4.01}, "path": {"about": "From above to below, in r²SCAN+rVV10, without the finer mesh. Energies count from the landing from above, and the images' include the smearing's entropy.", "steps": [{"minimum_eV": 0.0, "height_A": 2.11, "nearest_neighbours_A": {"Mo": [2.71, 2.75, 2.89]}}, {"hop": "climbed", "top_eV": 2.64, "images_height_A": [2.11, 1.93, 1.64, 0.92, -0.0, -0.92, -1.52, -1.87, -2.11], "images_eV": [0.0, 0.51, 1.51, 2.13, 2.64, 2.14, 1.56, 1.16, 0.0], "images_cell_moment_muB": [1.0, 1.0, 1.0, 1.0, 1.0, 1.0, 1.0, 1.0, 1.0]}, {"minimum_eV": 0.0, "height_A": -2.11, "nearest_neighbours_A": {"Mo": [2.71, 2.75, 2.89]}}], "crosses_this_far_from_the_axis_A": 0.9}, "structures": {"about": "Cartesian positions in Å, from r²SCAN+rVV10, of the guest and of 24 of the sheet's atoms about its way.", "cell": [[14.276, 8.242, 0.0], [-14.276, 8.242, 0.0], [0.0, 0.0, 17.0]], "empty": ["Mo 2.15 -0.56 0.00", "S 3.81 -1.35 1.55", "S 3.81 -1.35 -1.55", "S -3.83 1.38 1.56", "S -3.83 1.38 -1.55", "Mo -0.66 -0.38 0.00", "Mo -2.22 2.19 0.00", "S -2.34 4.01 1.55", "S -2.34 4.01 -1.55", "Mo 0.59 2.14 0.00", "S 2.14 1.23 1.56", "S 2.14 1.23 -1.56", "Mo -0.80 4.97 0.00", "S 0.73 3.98 1.55", "S 0.73 3.98 -1.55", "Mo 3.86 2.23 0.00", "Mo -2.27 -3.11 0.00", "S -0.71 -4.01 1.56", "S -0.72 -4.01 -1.55", "Mo 0.79 -3.02 0.00", "S 2.30 -4.03 -1.55", "Mo -3.82 -0.41 0.00", "S -2.11 -1.22 1.58", "S -2.11 -1.22 -1.58"], "landing_from_above": ["Sb -0.66 1.08 2.16", "Mo 2.18 -0.53 0.08", "S 3.85 -1.35 1.59", "S 3.79 -1.34 -1.50", "S -3.89 1.37 1.58", "S -3.83 1.38 -1.52", "Mo -0.56 -0.64 0.06", "Mo -2.27 2.26 0.07", "S -2.37 4.08 1.59", "S -2.34 4.04 -1.52", "Mo 0.69 2.23 0.07", "S 2.32 1.33 1.59", "S 2.17 1.23 -1.50", "Mo -0.79 5.00 0.03", "S 0.79 4.09 1.58", "S 0.73 4.02 -1.52", "Mo 3.92 2.26 -0.02", "Mo -2.33 -3.18 -0.04", "S -0.75 -4.06 1.53", "S -0.71 -4.03 -1.57", "Mo 0.77 -3.05 0.01", "S 2.31 -4.02 -1.54", "Mo -3.86 -0.44 0.02", "S -2.22 -1.41 1.58", "S -2.17 -1.26 -1.53"], "top_of_the_path": ["Sb -0.70 0.61 0.00", "Mo 2.27 -0.58 0.00", "S 3.86 -1.36 1.54", "S 3.86 -1.36 -1.54", "S -3.96 1.41 1.58", "S -3.96 1.41 -1.58", "Mo -0.66 -1.90 0.00", "Mo -2.49 2.41 0.00", "S -2.37 4.17 1.58", "S -2.37 4.17 -1.58", "Mo 0.96 2.47 0.00", "S 2.36 1.29 1.56", "S 2.36 1.29 -1.56", "Mo -0.79 5.06 0.00", "S 0.81 4.19 1.59", "S 0.81 4.19 -1.59", "Mo 3.95 2.27 0.00", "Mo -2.69 -3.35 0.00", "S -0.69 -3.88 1.52", "S -0.69 -3.88 -1.52", "Mo 1.21 -3.35 0.00", "S 2.56 -4.16 -1.67", "Mo -4.01 -0.40 0.00", "S -2.46 -1.47 1.57", "S -2.46 -1.47 -1.57"]}, "run_times": ["relaxation with r²SCAN+rVV10 in our DFT code (3 atoms): 6 s on 8 vCPUs (AMD EPYC).", "starting structures, relaxed by the learned potential PET-MAD-S 1.6 (77 atoms): 58 s on 4 vCPUs (AMD EPYC).", "r²SCAN+rVV10 relaxations in our DFT code, with searches for lower electronic states, 21 runs (77 to 78 atoms): 103 to 491 s each on 16 vCPUs (AMD EPYC).", "a search for resting places and paths, by the learned potential PET-MAD-S 1.6 (78 atoms): 1,487 s on 8 vCPUs (AMD EPYC).", "r²SCAN+rVV10 climbing elastic band in our DFT code, with a search for lower electronic states at its top (78 atoms): 2,109 s on 16 vCPUs (AMD EPYC).", "single points in our DFT code, with searches for lower electronic states, by r²SCAN+rVV10, rev-vdW-DF2, RPBE, 4 runs (1 to 78 atoms): 48 to 809 s each on 16 vCPUs (AMD EPYC).", "HSE06+rVV10 single point in our DFT code, started from r²SCAN+rVV10's, with searches for lower electronic states, 4 runs (1 to 78 atoms): 15 to 68 s each on one H200.", "single points in our DFT code, with searches for lower electronic states, by r²SCAN+rVV10 (77 atoms): 210 s on 16 vCPUs (AMD EPYC).", "r²SCAN+rVV10 relaxation of the solid metal in our DFT code (2 atoms): 16 s on 8 vCPUs (AMD EPYC)."]}